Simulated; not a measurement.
{"formula": "Tl3Y2PuTe6", "space_group": "C2/m", "property": "band gap", "method": {"name": "HSE06, without phonons or spin–orbit coupling", "program": "dft", "known_error": "We have no test on such magnets, and in our tests on four magnetic dioxides of actinides HSE06 missed the measured gap by 0.3 eV on average."}, "notes": ["Whether the gap is direct is judged in the zone of the magnetic cell, which is twice as large as the crystal's primitive cell and folds its bands.", "Spin–orbit coupling, which is left out, splits a partly filled f shell, and may change this gap markedly.", "The remaining notes are on the crystal's structure and ground state.", "A partly filled 5f shell has several states in r²SCAN, and a calculation can end in one that is up to 0.1 eV per atom above the lowest, with another gap and another ranking of the magnetic orders.", "r²SCAN+rVV10 can choose the wrong magnetic order, or give one to a crystal that really has none."], "caution": "The crystal's structure or ground state is in some doubt; see the notes after the results.", "values": {"band_gap_eV": 1.19, "gap_type": "indirect", "least_direct_gap_eV": 1.37, "band_gap_with_spin_orbit_eV": null}, "structure": {"cell": {"a": 7.693, "b": 13.397, "c": 8.458, "beta": 107.83}, "sites": [["Tl", "2a", 0, 0, 0], ["Tl", "4g", 0, 0.3352, 0], ["Y", "4h", 0, 0.1669, 0.5], ["Pu", "2d", 0, 0.5, 0.5], ["Te", "4i", 0.2339, 0, 0.7161], ["Te", "8j", 0.2414, 0.3306, 0.7172]], "relaxed_in": "r²SCAN+rVV10", "starting_structure": "a calculated one from the Alexandria database"}, "ground_state": {"method": "r²SCAN+rVV10", "program": "dft", "energy_above_hull_meV_per_atom": 0, "band_gap_eV": 0.46, "band_gap_with_spin_orbit_eV": 0.43, "magnetic_order": "antiferromagnetic"}, "notes_on_the_results": {"notes": ["HSE06 with spin–orbit coupling isn't set up here for magnets. The change that the coupling makes in r²SCAN+rVV10 would leave a gap of 1.15 eV, but what it does to this partly filled shell there needn't hold in HSE06.", "The remaining notes are on the crystal's structure and ground state.", "The ground state's moments on plutonium are the spins alone, without the orbital moments that spin–orbit coupling brings. The real moments on plutonium, and their order, may be quite different, or they may vanish.", "The ground state's band edges weren't searched for again with spin–orbit coupling, so its gap with that may be too wide."]}, "run_times": {"this_property": ["HSE06 single point with band energies, 2 runs (24 atoms, 12 k-points, bands at 6 k-points, spin-polarised): 12 to 97 min each on 32 vCPUs.", "PBEsol+U single point, 2 runs (24 atoms, 4 k-points, spin-polarised): 80 to 99 s each on 4 vCPUs (Intel Xeon).", "PBEsol+U search for the lowest filling of the orbitals (24 atoms, 4 k-points, spin-polarised, light settings): 21 min on 4 vCPUs (Intel Xeon).", "Together these used 60 vCPU-hours."]}}